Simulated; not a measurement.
{"formula": "Gd2TeO6", "space_group": "P2_12_12_1", "property": "Bader charges", "method": {"name": "r²SCAN, with Bader's analysis of the density", "program": "our DFT code", "known_error": "In our tests on over 100 crystals, our DFT code's and VASP's mean charges of an element differed by 0.01 e in the median, and by about 0.3 e at most, in perchlorates, where our DFT code's match a calculation with all the electrons."}, "notes": ["A Bader charge is not an oxidation state: in a salt it's usually smaller, and in an alloy it also counts how the atoms share the space.", "Our own script averages the atoms' charges, and gives any maximum of the density on a bond between two like atoms of a non-metal or metalloid to those atoms.", "The values leave out spin–orbit coupling.", "The remaining notes are on the crystal's structure and ground state.", "The gap in r²SCAN is typically 20 to 30% too narrow, by our tests.", "r²SCAN can choose the wrong magnetic order, or give one to a crystal that really has none."], "caution": "The crystal's structure or ground state is in some doubt; see the notes after the results.", "values": {"mean_charges_e": {"Gd": 2.23, "Te": 3.43, "O": -1.32}, "mean_basin_volumes_Å3": {"Gd": 14.7, "Te": 8.5, "O": 14.2}}, "structure": {"cell": {"a": 5.333, "b": 9.181, "c": 10.048}, "sites": [["Gd", "4a", 0.0225, 0.104, 0.0388], ["Gd", "4a", 0.0363, 0.2172, 0.6358], ["Te", "4a", 0.0401, 0.4952, 0.1467], ["O", "4a", 0.0798, 0.8474, 0.4726], ["O", "4a", 0.1663, 0.9474, 0.2056], ["O", "4a", 0.1845, 0.639, 0.2601], ["O", "4a", 0.1863, 0.6392, 0.6783], ["O", "4a", 0.2273, 0.113, 0.431], ["O", "4a", 0.2448, 0.5852, 0.0071]], "relaxed_in": "r²SCAN", "starting_structure": "a measured one from the Crystallography Open Database"}, "ground_state": {"method": "r²SCAN", "program": "our DFT code", "energy_above_hull_meV_per_atom": 0, "magnetic_order": "antiferromagnetic", "kind_of_order_is_decided_in_this_method": false}, "notes_on_the_results": {"notes": ["The remaining notes are on the crystal's structure and ground state.", "The magnetic order is undecided, since the lowest states are too close to rank with confidence."]}, "run_times": {"this_property": ["Our DFT code, r²SCAN single point with Bader charges (36 atoms, 90 k-points, spin-polarised): 3.8 min on 16 vCPUs (AMD EPYC)."]}}